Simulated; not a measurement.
{"formula": "RbSnI3", "space_group": "Pnma", "property": "electric field gradients and quadrupole couplings", "method": {"name": "r²SCAN+rVV10", "program": "dft", "known_error": "In our tests on 74 crystals, 83 quadrupole couplings of various elements lay typically 10% from the measured ones, and within 25% four times in five, though small ones can be far off."}, "notes": ["The gradients are for atoms at rest. Vzz is the tensor's principal value of largest size. A coupling is the size of eQVzz/h, for the isotope's tabulated quadrupole moment Q (Stone, IAEA, INDC(NDS)-0833, 2021). A site's number counts its element's sites in the structure's order.", "Spin–orbit coupling is left out, which can move the gradients at and beside Sn and I. In our tests it moved some heavy elements' by next to nothing, and Bi's in Bi₂Se₃ by over half.", "The remaining notes are on the crystal's structure and ground state.", "The gap of a halide in r²SCAN+rVV10 is typically 25 to 35% too narrow, by our tests.", "With spin–orbit coupling a gap in r²SCAN+rVV10 is usually too narrow, so it needn't be nearer the real one than the gap without."], "caution": "The crystal's structure or ground state is in some doubt; see the notes after the results.", "structure": {"cell": {"a": 10.176, "b": 4.698, "c": 17.258}, "sites": [["Rb", "4c", 0.0864, 0.25, 0.1715], ["Sn", "4c", 0.3403, 0.25, 0.9398], ["I", "4c", 0.1972, 0.25, 0.7883], ["I", "4c", 0.3395, 0.25, 0.5053], ["I", "4c", 0.4708, 0.25, 0.1203]], "relaxed_in": "r²SCAN+rVV10", "starting_structure": "a measured one from the Crystallography Open Database"}, "values": {"sites": {"Rb": {"Vzz_1e21_V_per_m2": 1.18, "asymmetry": 0.35, "isotope": "87Rb", "quadrupole_coupling_size_MHz": 3.81, "highest_NQR_line_MHz": 1.94}, "Sn": {"Vzz_1e21_V_per_m2": -4.79, "asymmetry": 0.35}, "I1": {"Vzz_1e21_V_per_m2": 26.9, "asymmetry": 0.4, "Vzz_axis": "towards a neighbouring Sn", "isotope": "127I", "quadrupole_coupling_size_MHz": 448, "highest_NQR_line_MHz": 130}, "I2": {"Vzz_1e21_V_per_m2": -20.9, "asymmetry": 0.32, "Vzz_axis": "at 84° to its shortest bond (to Sn)", "isotope": "127I", "quadrupole_coupling_size_MHz": 349, "highest_NQR_line_MHz": 103}, "I3": {"Vzz_1e21_V_per_m2": -7.91, "asymmetry": 0.35, "Vzz_axis": "at 82° to its shortest bond (to Sn)", "isotope": "127I", "quadrupole_coupling_size_MHz": 132, "highest_NQR_line_MHz": 38.6}}}, "ground_state": {"method": "r²SCAN+rVV10", "program": "dft", "energy_above_hull_meV_per_atom": 0, "magnetic_order": "none"}, "notes_on_the_results": {"notes": ["By Löwdin's projections, I1's p orbital along the axis of Vzz holds 1.65 electrons, and the two across it 1.92 each on average; I2's p orbital along the axis of Vzz holds 1.93 electrons, and the two across it 1.74 each on average; I3's p orbital along the axis of Vzz holds 1.82 electrons, and the two across it 1.75 each on average. These counts move charge from anions to cations, so they compare only between sites with like neighbours, and to about 0.03 electron. In our tests such counts followed large changes of a gradient, but not always those of about 10%.", "The remaining notes are on the crystal's structure and ground state.", "Learned potentials relaxed some other structures of this formula and put them higher, and DFT didn't calculate them, so one may still be lower.", "The ground state's band edges weren't searched for again with spin–orbit coupling, so its gap with that may be too wide."]}, "run_times": {"this_property": ["r²SCAN+rVV10 single point with electric field gradients (20 atoms, 60 k-points): 22 s on 16 vCPUs (AMD EPYC).", "r²SCAN+rVV10 single point (20 atoms, 60 k-points): 30 s on 16 vCPUs (AMD EPYC).", "Together these used 14 vCPU-minutes."]}}